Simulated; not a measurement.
{"formula": "Ni8Ru", "space_group": "I4/mmm", "property": "optical response and colour of a metal", "method": {"name": "r²SCAN", "program": "dft", "known_error": "In our tests on 21 metals, its reflectance near 633 nm missed the measured one by 4 percentage points in the median, but by 19 to 28 in copper, TiN and AuAl₂, and in an earlier test by 38 in VN."}, "notes": ["The spectrum is that of independent particles, without local fields or spin–orbit coupling. The free electrons' damping isn't calculated, but taken as 0.1 eV. The transitions between bands are smeared by 0.1 eV, and their lifetimes, which would smooth peaks and dips, are left out.", "A reflectance is a flat surface's at normal incidence, and the colour is that of its mirror reflection in daylight. They and ε are means over polarisations. The film is free-standing and has that mean ε, and the sunlight is AM1.5G. The sphere is far smaller than the wavelength, and a value for a range is a mean over photon energy.", "These are the figures of the magnetic order that is given, and can change much with that order. The plasma energy and colour can be far off if the moments are false.", "The lowest plasmon is taken as the first energy at which ε₁ rises through zero with an ε₂ under 2, or under 5 if that zero is sharp.", "The remaining notes are on the crystal's structure and ground state.", "r²SCAN can give a metal moments that are too large, or that the real one lacks, and can choose the wrong order."], "caution": "The crystal's structure or ground state is in some doubt; see the notes after the results.", "structure": {"cell": {"a": 7.476, "c": 3.541}, "sites": [["Ni", "8h", 0.3318, 0.3318, 0], ["Ni", "8i", 0.3356, 0, 0], ["Ru", "2a", 0, 0, 0]], "relaxed_in": "r²SCAN", "starting_structure": "a calculated one from the Alexandria database"}, "values": {"unscreened_plasma_energy_of_free_electrons_eV": 5.76, "least_unscreened_plasma_energy_over_polarisations_eV": 5.68, "polarisation_of_plasmon_and_onset": "none, as they are those of the mean ε", "lowest_plasmon_eV": null, "interband_onset_eV": null, "reflectance_percent": {"450 nm": 68, "550 nm": 68, "633 nm": 70, "650 nm": 70}, "permittivity_at_633_nm": {"ε1": -15, "ε2": 27}, "interband_ε2": {"0.5 eV": 75, "0.75 eV": 54, "1 eV": 54, "1.25 eV": 49, "1.5 eV": 39, "2 eV": 26, "3 eV": 13, "5 eV": 4.7}, "plasmonic_quality_−ε1/ε2_at_633_nm": 0.56, "colour_CIELAB": {"L*": 86, "a*": 1, "b*": 1, "C*": 1}, "sunlight_absorbed_by_an_opaque_piece_percent": 28, "daylight_through_a_10_nm_film_percent": 16, "width_of_hyperbolic_range_eV": 0.0, "absorption_of_a_small_sphere_in_water_um2_per_um3": {"400 to 700 nm": 11, "700 to 1350 nm": 3.0}, "mean_interband_ε2_from_800_to_2500_nm": 53}, "ground_state": {"method": "r²SCAN", "program": "dft", "energy_above_hull_meV_per_atom": 35, "magnetic_order": "ferromagnetic"}, "notes_on_the_results": {"notes": ["The free electrons' plasma energy is 5.76 eV (5.8 across c and 5.7 along c). The mean ε₁ first rises through zero at 10.09 eV, but with an ε₂ of 2.3 that is too damped to count as a plasmon. With such a loss a zero counts only if its width is under a fifth of its energy, and this one's width is 9.29 eV. The mean ε has no plasmon up to 24 eV.", "Up to 8 eV, the mean ε₂ of the transitions between bands has a local peak of 5.7 at 6.5 eV. It is already over 1 at 0.3 eV, the lowest energy that is looked at, so no onset is given.", "The absorption of a small sphere of it in water has no strong, clear peak between 0.5 and 5 eV, but rises to 108 μm² per μm³ by 5 eV. The sphere's plasmon needs ε₁ near −3.5 and a small ε₂.", "The remaining notes are on the crystal's structure and ground state.", "The ground state leaves out spin–orbit coupling, which is strong on Ru, and can change or remove the moments, and with them the order and any gap."]}, "run_times": {"this_property": ["r²SCAN single point with independent-particle optics (9 atoms, 1,029 k-points, 165 bands, k·p interpolation between the k-points, spin-polarised): 4.7 min on 4 vCPUs (AMD EPYC)."]}}